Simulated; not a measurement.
{"material": "amorphous Al₉₀Ti₁₀ oxide", "family": "amorphous high-κ oxides", "design": {"base": "Al", "second": "Ti", "second_percent": 10, "third": null, "third_percent": 0, "fourth": null, "fourth_percent": 0, "nitrogen": 0}, "nominal_atomic_percent": {"Al": 35.29, "O": 60.78, "Ti": 3.92}, "method": "One cell of this glass, which learned potentials quenched from the melt and DFT then relaxed. One cell's values scatter about the glass's. Springs kept the hot anions from pairing. So fast a quench leaves more disorder than a real glass has, and the composition may really crystallise or unmix. VASP then calculated the cells in r²SCAN+rVV10 at one k-point, without spin. A cell counts as relaxed if no force is over 0.15 eV/Å. A learned potential proposes how the ions follow a strain or a field, and directions in which it slides are pinned. That can leave one cell's modulus a fifth too high. The moduli are Voigt's averages, an upper bound. Neighbours are counted within 1.32 times the cation's usual distance to its three nearest anions, and their means are over the cations. The mean bond length averages each kind of bond's median. The formation energy is from the elements' crystals and molecules, whose runs had their own cutoff and k-meshes, with no correction. The electrons' responses are plain r²SCAN's. The spectrum is of independent electrons on a finer mesh, with the empty bands raised by HSE06's shift. Tauc's line is fitted where α is 30,000 to 200,000 per cm, and no gap is given where it ends well below the cells' lowest transitions. The index is at 633 nm, from ε∞ in a finite field, with that spectrum's dispersion.", "check_against_measurements": {"summary": "Against measurements on dense films and bulk glasses of oxides and oxynitrides, this method's mean error, and its root-mean-square error in a change, were: density 1% low and 5% (45 cases); Young's modulus 18% low and 21% (29 cases); index 1% high and 3% (34 cases); dielectric constant κ 3% low and 37% (76 cases); Tauc gap 13% low and 23% (31 cases, and 1 with no value). Over amorphous materials of all sorts, they were 1% high and 2% for 50 bond lengths, and 1% high and 13% for 53 coordination numbers. No formation energy or thermal conductivity was compared.", "properties": {"density": {"bar": "met", "least_change_taken_as_resolved": "12%"}, "Young's modulus": {"bar": "missed, with an error in a change of 21% (23% among films), against a bar of 11% and 64% for predicting no change", "least_change_taken_as_resolved": "26%"}, "refractive index": {"bar": "missed, with an error in a change of 4.1% among films, against a bar of 3.5% and 19% for predicting no change", "least_change_taken_as_resolved": "7%"}, "dielectric constant κ": {"bar": "missed, with an error in a change of 37% (45% among films), against a bar of 15% and 90% for predicting no change", "least_change_taken_as_resolved": "57%"}, "Tauc gap": {"bar": "missed, with an error in a change of 23%, against a bar of 9% and 39% for predicting no change", "least_change_taken_as_resolved": "26%"}, "mean bond length": {"bar": "missed, with an error in a change of 2.7% among films, against a bar of 2% and 22% for predicting no change", "least_change_taken_as_resolved": "4%"}, "mean coordination number": {"bar": "missed, with an error in a change of 13% (15% among films), against a bar of 10% and 69% for predicting no change", "least_change_taken_as_resolved": "17%"}}}, "atoms_in_the_cell": {"Al": 36, "O": 62, "Ti": 4}, "density_g_per_cm3": 3.219, "youngs_modulus_gpa": 159.796, "mean_coordination": 4.625, "mean_bond_length_angstrom": 1.821, "formation_energy_ev_per_atom": -3.229, "static_dielectric_constant": 10.1, "refractive_index": 1.748, "tauc_gap_ev": 4.712, "bulk_modulus_gpa": 128.833, "shear_modulus_gpa": 61.779, "electronic_dielectric_constant": 2.991, "hse06_gap_between_levels_at_gamma_ev": 4.485, "failures": [], "structure_from_the_learned_potential": {"cubic_cell_side_angstrom": 10.354, "positions_angstrom": {"Al": [[3.47, 5.549, 6.396], [1.168, 4.547, 1.31], [0.374, 7.821, 4.962], [3.037, 8.731, 6.747], [3.809, 0.979, 1.09], [6.722, 4.215, 2.225], [9.347, 10.013, 0.49], [7.127, 7.918, 9.814], [2.768, 6.562, 8.889], [2.257, 1.815, 3.941], [7.526, 1.418, 5.685], [0.007, 0.433, 4.693], [3.386, 7.475, 3.943], [4.28, 8.142, 0.831], [5.128, 1.88, 3.992], [6.27, 7.365, 2.621], [4.208, 1.423, 6.648], [8.724, 5.466, 6.088], [2.032, 9.598, 10.022], [9.801, 6.971, 8.569], [8.857, 8.817, 2.894], [7.971, 9.693, 7.999], [1.146, 7.677, 1.873], [7.866, 4.876, 9.326], [9.643, 3.187, 3.926], [5.723, 5.612, 5.036], [5.199, 9.991, 8.755], [0.803, 3.661, 6.138], [8.708, 2.908, 1.071], [5.134, 5.439, 9.611], [5.985, 2.468, 9.897], [0.992, 1.687, 1.594], [8.959, 6.365, 1.267], [9.233, 2.348, 8.129], [6.361, 3.658, 6.921], [6.547, 0.031, 2.754]], "O": [[2.838, 2.276, 2.339], [6.453, 8.854, 3.733], [5.694, 2.197, 6.04], [0.916, 0.47, 6.185], [8.796, 3.28, 9.561], [8.829, 7.124, 10.053], [0.21, 3.316, 2.176], [9.724, 9.186, 4.364], [9.688, 4.187, 5.407], [4.912, 0.631, 2.445], [8.071, 10.1, 2.026], [2.122, 0.689, 0.648], [6.273, 5.711, 3.304], [6.353, 8.724, 8.354], [1.016, 0.768, 3.256], [1.204, 2.965, 4.615], [9.266, 0.608, 7.909], [8.147, 7.268, 2.507], [2.403, 8.294, 0.843], [4.452, 10.039, 7.074], [1.334, 8.349, 6.293], [3.411, 7.061, 7.312], [8.089, 4.888, 0.888], [5.186, 3.41, 3.133], [1.527, 3.481, 10.286], [4.241, 9.828, 10.299], [6.232, 3.916, 8.802], [10.163, 8.79, 1.677], [9.35, 8.445, 7.641], [0.328, 6.095, 1.533], [8.22, 3.477, 2.922], [9.114, 1.631, 4.753], [3.641, 1.453, 4.915], [2.728, 5.016, 1.913], [6.678, 1.115, 4.118], [3.241, 2.171, 7.891], [7.159, 4.801, 5.75], [7.268, 10.088, 6.325], [2.061, 4.629, 6.82], [7.902, 2.637, 7.002], [0.507, 2.923, 7.71], [6.938, 2.572, 1.012], [3.91, 8.704, 5.122], [9.505, 6.729, 5.282], [1.074, 6.625, 9.022], [4.346, 2.463, 0.288], [8.907, 5.542, 7.896], [6.136, 8.06, 0.948], [5.36, 4.784, 0.928], [0.329, 9.696, 9.621], [8.012, 9.548, 9.814], [4.149, 6.968, 9.898], [3.856, 5.993, 4.734], [6.013, 1.143, 8.802], [1.621, 7.592, 3.602], [4.932, 4.662, 6.476], [9.733, 1.375, 0.883], [3.487, 4.87, 8.94], [4.383, 7.642, 2.54], [2.328, 9.401, 8.292], [6.661, 6.239, 9.295], [6.147, 7.246, 5.774]], "Ti": [[3.993, 3.793, 1.709], [2.221, 3.47, 8.563], [0.46, 9.717, 7.619], [5.863, 8.906, 5.583]]}}, "structure_relaxed_by_dft": {"cubic_cell_side_angstrom": 10.359, "positions_angstrom": {"Al": [[3.474, 5.549, 6.402], [1.17, 4.553, 1.315], [0.372, 7.832, 4.97], [3.044, 8.732, 6.752], [3.812, 0.988, 1.093], [6.733, 4.218, 2.224], [9.349, 10.022, 0.501], [7.126, 7.91, 9.816], [2.769, 6.56, 8.892], [2.27, 1.813, 3.936], [7.537, 1.413, 5.695], [0.013, 0.438, 4.7], [3.385, 7.484, 3.945], [4.278, 8.143, 0.836], [5.149, 1.888, 4.016], [6.273, 7.369, 2.617], [4.204, 1.425, 6.645], [8.727, 5.47, 6.08], [2.045, 9.611, 10.029], [9.806, 6.961, 8.561], [8.856, 8.823, 2.899], [7.971, 9.694, 8.013], [1.144, 7.68, 1.874], [7.87, 4.891, 9.33], [9.651, 3.185, 3.921], [5.725, 5.613, 5.038], [5.203, 9.993, 8.759], [0.799, 3.659, 6.14], [8.703, 2.907, 1.069], [5.129, 5.438, 9.616], [5.987, 2.469, 9.9], [0.99, 1.69, 1.595], [8.965, 6.365, 1.262], [9.23, 2.353, 8.141], [6.365, 3.66, 6.924], [6.547, 0.032, 2.751]], "O": [[2.842, 2.288, 2.335], [6.459, 8.853, 3.726], [5.697, 2.195, 6.039], [0.913, 0.467, 6.201], [8.799, 3.293, 9.571], [8.828, 7.096, 10.041], [0.223, 3.318, 2.186], [9.73, 9.197, 4.366], [9.7, 4.2, 5.392], [4.919, 0.642, 2.442], [8.077, 10.112, 2.029], [2.124, 0.7, 0.649], [6.276, 5.718, 3.306], [6.355, 8.727, 8.366], [1.018, 0.772, 3.255], [1.209, 2.948, 4.627], [9.261, 0.611, 7.924], [8.151, 7.274, 2.498], [2.399, 8.301, 0.847], [4.452, 10.052, 7.081], [1.343, 8.356, 6.295], [3.418, 7.062, 7.317], [8.081, 4.894, 0.896], [5.206, 3.412, 3.142], [1.52, 3.504, 10.284], [4.231, 9.83, 10.299], [6.234, 3.911, 8.803], [10.161, 8.788, 1.675], [9.361, 8.453, 7.657], [0.329, 6.1, 1.532], [8.229, 3.465, 2.915], [9.119, 1.633, 4.759], [3.651, 1.448, 4.911], [2.74, 5.023, 1.903], [6.684, 1.092, 4.133], [3.236, 2.186, 7.88], [7.162, 4.805, 5.753], [7.269, 10.088, 6.339], [2.055, 4.636, 6.824], [7.904, 2.639, 7.005], [0.497, 2.932, 7.715], [6.937, 2.574, 1.007], [3.919, 8.711, 5.126], [9.493, 6.754, 5.291], [1.073, 6.618, 9.013], [4.349, 2.469, 0.285], [8.904, 5.541, 7.888], [6.134, 8.052, 0.942], [5.368, 4.781, 0.932], [0.335, 9.716, 9.633], [8.032, 9.525, 9.825], [4.139, 6.957, 9.918], [3.859, 6.004, 4.738], [6.031, 1.132, 8.823], [1.617, 7.597, 3.608], [4.932, 4.654, 6.472], [9.737, 1.381, 0.882], [3.496, 4.869, 8.925], [4.386, 7.653, 2.546], [2.332, 9.397, 8.297], [6.651, 6.239, 9.291], [6.142, 7.254, 5.776]], "Ti": [[4.006, 3.798, 1.719], [2.212, 3.484, 8.562], [0.459, 9.724, 7.639], [5.87, 8.917, 5.57]]}}, "run_times": ["melt and quench on the learned potential PET-MAD-S 1.6 (with VASP's single points, to correct its pressure), 6 runs (102 atoms): 6,731 to 7,013 s each on 4 vCPUs (AMD EPYC).", "r²SCAN+rVV10 relaxation in VASP, 6 runs (102 atoms): 278 to 685 s each on 16 vCPUs (AMD EPYC, Intel Xeon).", "r²SCAN response to a field in VASP, 4 runs (102 atoms): 562 to 1,607 s each on 16 vCPUs (AMD EPYC, Intel Xeon).", "r²SCAN+rVV10 force constants in VASP, 4 runs (102 atoms): 530 to 889 s each on 16 vCPUs (AMD EPYC).", "r²SCAN+rVV10 elastic constants in VASP, 6 runs (102 atoms): 669 to 1,387 s each on 16 vCPUs (AMD EPYC, Intel Xeon).", "HSE06 levels in VASP, 4 runs (102 atoms): 105 to 426 s each on 16 vCPUs (AMD EPYC, Intel Xeon).", "r²SCAN optical spectrum in VASP, 4 runs (102 atoms): 461 to 721 s each on 16 vCPUs (AMD EPYC, Intel Xeon)."]}